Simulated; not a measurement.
{"material": "amorphous SiO₂/largely crystalline HfO₂ with an oxide layer of 75% W and 25% Sr", "family": "dipole layers between amorphous silica and largely crystalline hafnia", "design": {"dopant": "W", "codopant": "Sr", "share": 25}, "added_cations_1e14_per_cm2": {"Sr": 1.81, "W": 5.44}, "method": "Learned potentials made this structure. NEP89 quenched the two films, and PET-MAD relaxed them, and then, with every mass set to 25 u, melted the middle of the stack at 5000 K, held it at 3200 K for 4.5 ps, cooled it to 1400 K in 9 ps and then to 100 K, and relaxed it. r²SCAN at 500 eV (PAW, Γ point, dipole correction) then relaxed it for up to 12 steps, towards 0.12 eV/Å. Atoms tagged 0 stayed where the potentials put them, and those tagged 2 moved as one body. The undoped stacks' and crystalline oxides' values were calculated beforehand in the DFT code, with the same PAW files. A threshold shift is the vacuum step of a blank, which is the same stack with a layer of HfO₂, less this stack's.", "check_against_measurements": "This method missed its check: for six elements, differences between mean shifts were 0.32 V off, where 0.25 was allowed and predicting no change gives 0.44. That supports a large change's direction, and not its size. The other quantities are unchecked. Measured with Sr alone, in other stacks: the most negative of five caps of unknown dose (Kirsch et al., Applied Physics Letters, 2008), whose shifts were 0.25 to 0.6 V in size (Sivasubramani et al., VLSI Symposium 2007). No measured shift was compared for W.", "limits": "There is no silicon channel, gate metal or fixed charge, and the layer was put at the interface by hand. The potentials have no explicit long-range electrostatics. PET-MAD's energies favour large dipoles more than r²SCAN's do, so it probably exaggerates differences between layers. The slab's free faces can set its gap. The melt's height is fixed by an assumed volume for each oxide, which the added thickness mostly repeats.", "note": "This is one small glass. Its step scatters from glass to glass by 0.6 to 1.2 V, depending on the layer, so only the mean of many is a prediction. A state's shares are as the DFT code divides it among the atoms, and another division would give other shares.", "zero_of_the_shifts": "The blank only adds HfO₂ to HfO₂, which should shift nothing, yet its vacuum step lies 0.26 ± 0.05 V from that of the stack with no layer, for an unknown cause. So the zero of these shifts is unsure by about that much, and those from the blank were mostly more negative than the measured ones.", "threshold_shift_of_all_cells_V": {"mean": -0.501, "standard_error": 0.077, "cells": 128, "mean_from_the_stack_with_no_layer": -0.236}, "r2SCAN": {"vacuum_step_hafnia_less_silica_eV": -0.865, "slab_gap_eV": 3.075, "highest_filled_state_shares": {"Si": 0.0, "O": 0.93, "Hf": 0.04, "W": 0.03, "Sr": 0.0}, "lowest_empty_state_shares": {"Si": 0.01, "O": 0.4, "Hf": 0.04, "W": 0.55, "Sr": 0.0}, "threshold_shift_V": -0.527, "largest_force_left_eV_per_angstrom": 0.072, "dopants": {"Sr": {"effective_coordination_number": 5.58, "oxygen_bond_angstrom": 2.535, "share_of_its_oxygens_on_Si": 0.0, "share_of_its_oxygens_on_Hf": 0.58}, "W": {"effective_coordination_number": 4.52, "oxygen_bond_angstrom": 1.833, "share_of_its_oxygens_on_Si": 0.11, "share_of_its_oxygens_on_Hf": 0.59}}, "Si_O_Si_bridges": 46, "oxygens_on_one_Si": 4, "O_O_bonds": 0}, "structure_from_the_learned_potentials": {"cell_angstrom": [10.5, 10.5, 30.0], "elements": "Si O O O O O O O O O Si Si O Si O O O O O Si O O Si Si Si O O Si O O O O O Si Si Si Si O O O Si O Si O O Si O Si O O O O O O O Si Si O O Si O Si Si O O Si O O O O O Si Hf Hf O Hf Hf O O O Hf O Hf O O O O O O O O O O O Hf Hf O O O O O O O O O O O Hf O O O Hf O Hf Hf O Hf O O Hf O Hf Hf O O Hf O O Hf O O Hf Hf O Hf O O O Hf O Hf O O Hf O O O O O O W O O W W O Sr O W Sr O O O O O W O O W O O O", "tags": "0100100000001111101000011001101000111101010101101010101100100110000111101112121222122222222111221122211212211212121112121222111221112121111212211111111111111111111111111111", "positions_angstrom": [[1.001, 0.464, 6.075], [0.874, 9.271, 9.871], [0.733, 9.462, 5.448], [10.414, 1.648, 5.734], [2.117, 8.933, 12.521], [9.079, 9.995, 8.412], [3.467, 5.588, 7.287], [7.79, 6.24, 5.087], [2.524, 7.428, 5.462], [0.857, 7.606, 7.4], [3.625, 1.691, 6.539], [9.263, 5.832, 5.67], [0.79, 2.149, 12.138], [5.711, 8.585, 10.503], [4.606, 1.806, 9.928], [7.465, 3.819, 12.009], [7.156, 6.292, 11.541], [1.061, 4.887, 7.637], [10.426, 10.127, 12.125], [0.24, 6.236, 8.03], [2.949, 3.075, 7.025], [9.174, 3.035, 7.767], [0.988, 7.881, 5.798], [8.099, 5.051, 11.193], [3.24, 4.775, 11.048], [4.939, 6.402, 5.139], [7.831, 2.153, 5.709], [10.155, 1.134, 11.594], [0.201, 6.3, 9.606], [4.55, 7.909, 7.219], [1.855, 9.406, 16.211], [6.599, 3.22, 7.767], [0.977, 0.293, 7.681], [2.572, 4.368, 7.9], [7.405, 2.286, 11.53], [0.076, 10.398, 8.962], [0.383, 6.074, 11.181], [7.255, 9.123, 10.282], [10.41, 6.859, 5.077], [5.407, 8.093, 11.998], [3.802, 6.824, 6.254], [7.644, 2.283, 9.924], [9.294, 2.764, 6.143], [8.095, 4.766, 9.58], [5.089, 1.95, 5.871], [5.708, 6.509, 12.282], [2.999, 4.38, 9.48], [7.906, 3.385, 8.744], [3.563, 3.36, 11.815], [3.947, 0.714, 7.772], [3.845, 2.478, 14.41], [9.305, 6.053, 7.294], [10.326, 1.144, 9.977], [6.349, 5.993, 7.249], [1.816, 5.408, 11.552], [4.423, 1.945, 11.528], [7.565, 9.588, 8.743], [6.233, 4.165, 5.312], [0.167, 7.54, 11.802], [6.339, 5.727, 5.642], [6.504, 0.295, 8.517], [4.956, 0.509, 9.008], [0.885, 8.969, 11.481], [2.498, 0.951, 5.627], [7.126, 8.416, 7.724], [6.422, 2.822, 6.18], [9.533, 4.225, 5.417], [9.64, 5.189, 11.722], [5.568, 7.284, 9.522], [4.489, 5.689, 11.536], [4.672, 9.72, 9.975], [5.906, 7.376, 7.954], [2.049, 2.468, 20.878], [2.611, 0.023, 17.918], [5.961, 1.768, 12.058], [8.819, 7.022, 24.494], [3.563, 5.016, 19.088], [1.816, 8.276, 22.91], [3.6, 4.13, 21.147], [1.819, 0.302, 23.104], [3.568, 9.688, 23.393], [5.318, 8.276, 22.912], [8.973, 3.073, 20.787], [0.071, 5.872, 24.918], [3.568, 3.065, 24.865], [8.818, 5.55, 23.108], [0.068, 8.312, 24.866], [5.317, 3.026, 22.908], [7.064, 3.064, 24.864], [7.068, 8.314, 24.869], [3.57, 0.625, 24.918], [2.266, 6.33, 20.052], [3.47, 9.247, 21.217], [5.366, 3.89, 19.151], [3.568, 4.437, 23.393], [0.068, 9.687, 23.396], [5.362, 4.367, 15.523], [0.582, 5.799, 17.596], [0.069, 3.064, 24.863], [7.067, 0.625, 24.923], [1.819, 3.027, 22.908], [7.034, 9.457, 21.324], [0.051, 4.253, 21.311], [3.569, 5.874, 24.921], [1.779, 0.777, 19.71], [8.817, 8.276, 22.912], [5.32, 0.301, 23.104], [1.265, 9.122, 14.365], [3.482, 4.134, 17.233], [5.317, 5.551, 23.105], [8.966, 9.671, 19.277], [7.068, 9.687, 23.398], [1.772, 8.761, 18.798], [1.82, 7.022, 24.492], [5.318, 2.859, 20.864], [8.988, 4.463, 19.295], [5.134, 10.202, 20.524], [8.817, 0.3, 23.109], [1.799, 3.786, 19.346], [5.319, 1.772, 24.492], [7.68, 6.846, 20.056], [8.818, 1.772, 24.493], [5.318, 7.022, 24.494], [7.067, 5.875, 24.918], [4.347, 0.411, 18.85], [7.026, 5.232, 19.228], [5.945, 7.226, 16.401], [0.069, 0.625, 24.919], [1.819, 1.774, 24.492], [10.397, 7.098, 20.493], [0.128, 9.569, 21.14], [1.742, 8.178, 20.733], [7.067, 4.438, 23.393], [0.045, 1.726, 21.046], [0.069, 4.438, 23.393], [3.374, 1.021, 12.309], [7.114, 4.065, 21.158], [3.316, 6.733, 17.603], [8.66, 8.339, 20.775], [1.821, 5.552, 23.102], [0.378, 5.363, 19.565], [3.564, 8.315, 24.864], [8.817, 3.026, 22.91], [1.49, 7.539, 17.117], [5.85, 8.864, 18.958], [1.484, 3.553, 14.263], [2.928, 1.612, 16.723], [4.069, 9.154, 17.098], [3.829, 1.512, 21.158], [8.977, 1.747, 19.206], [8.849, 8.525, 15.84], [0.352, 0.469, 17.836], [8.342, 6.938, 15.176], [2.165, 2.122, 13.466], [4.97, 7.772, 17.76], [1.553, 0.759, 14.359], [7.023, 0.619, 18.068], [8.003, 4.426, 14.764], [6.756, 5.445, 15.434], [10.353, 5.103, 15.239], [7.518, 9.541, 16.307], [5.651, 2.072, 16.74], [7.293, 5.27, 17.216], [6.445, 1.331, 20.385], [5.939, 6.232, 13.838], [4.175, 2.818, 16.201], [9.784, 9.434, 14.603], [8.667, 1.478, 12.13], [10.301, 0.455, 19.518], [1.08, 7.246, 15.099], [5.196, 6.358, 19.093], [9.89, 8.202, 17.226]]}, "structure_after_r2SCAN": {"cell_angstrom": [10.5, 10.5, 30.0], "elements": "Si O O O O O O O O O Si Si O Si O O O O O Si O O Si Si Si O O Si O O O O O Si Si Si Si O O O Si O Si O O Si O Si O O O O O O O Si Si O O Si O Si Si O O Si O O O O O Si Hf Hf O Hf Hf O O O Hf O Hf O O O O O O O O O O O Hf Hf O O O O O O O O O O O Hf O O O Hf O Hf Hf O Hf O O Hf O Hf Hf O O Hf O O Hf O O Hf Hf O Hf O O O Hf O Hf O O Hf O O O O O O W O O W W O Sr O W Sr O O O O O W O O W O O O", "tags": "0100100000001111101000011001101000111101010101101010101100100110000111101112121222122222222111221122211212211212121112121222111221112121111212211111111111111111111111111111", "positions_angstrom": [[1.001, 0.464, 6.075], [0.875, 9.28, 9.877], [0.733, 9.462, 5.448], [10.414, 1.648, 5.734], [2.06, 8.928, 12.54], [9.079, 9.995, 8.412], [3.467, 5.588, 7.287], [7.79, 6.24, 5.087], [2.524, 7.428, 5.462], [0.857, 7.606, 7.4], [3.625, 1.691, 6.539], [9.263, 5.832, 5.67], [0.779, 2.09, 12.138], [5.716, 8.576, 10.515], [4.6, 1.798, 9.925], [7.429, 3.83, 11.99], [7.163, 6.301, 11.545], [1.061, 4.887, 7.637], [10.331, 10.095, 12.083], [0.24, 6.236, 8.03], [2.949, 3.075, 7.025], [9.174, 3.035, 7.767], [0.988, 7.881, 5.798], [8.09, 5.052, 11.184], [3.244, 4.77, 11.042], [4.939, 6.402, 5.139], [7.831, 2.153, 5.709], [10.12, 1.116, 11.578], [0.199, 6.313, 9.604], [4.55, 7.909, 7.219], [1.683, 9.248, 16.248], [6.599, 3.22, 7.767], [0.977, 0.293, 7.681], [2.572, 4.368, 7.9], [7.382, 2.293, 11.527], [0.074, 10.398, 8.964], [0.378, 6.063, 11.176], [7.256, 9.123, 10.283], [10.41, 6.859, 5.077], [5.42, 8.078, 12.012], [3.802, 6.824, 6.254], [7.636, 2.286, 9.921], [9.294, 2.764, 6.143], [8.087, 4.771, 9.57], [5.089, 1.95, 5.871], [5.707, 6.485, 12.287], [3.001, 4.367, 9.475], [7.906, 3.385, 8.744], [3.6, 3.375, 11.812], [3.947, 0.714, 7.772], [3.799, 2.247, 14.433], [9.305, 6.053, 7.294], [10.305, 1.152, 9.963], [6.349, 5.993, 7.249], [1.818, 5.407, 11.537], [4.404, 1.95, 11.524], [7.565, 9.588, 8.743], [6.233, 4.165, 5.312], [0.14, 7.524, 11.802], [6.339, 5.727, 5.642], [6.504, 0.295, 8.517], [4.955, 0.502, 9.011], [0.844, 8.965, 11.488], [2.498, 0.951, 5.627], [7.126, 8.416, 7.724], [6.422, 2.822, 6.18], [9.533, 4.225, 5.417], [9.636, 5.164, 11.699], [5.573, 7.284, 9.521], [4.484, 5.706, 11.503], [4.678, 9.712, 9.978], [5.906, 7.376, 7.954], [1.889, 2.226, 20.91], [2.481, -0.184, 17.96], [5.942, 1.759, 12.053], [8.665, 6.712, 24.534], [3.417, 4.784, 19.134], [1.661, 7.967, 22.95], [3.434, 3.862, 21.19], [1.665, -0.008, 23.144], [3.414, 9.379, 23.434], [5.164, 7.967, 22.952], [8.812, 2.812, 20.822], [-0.083, 5.563, 24.958], [3.414, 2.756, 24.905], [8.664, 5.24, 23.148], [-0.086, 8.002, 24.906], [5.162, 2.716, 22.948], [6.91, 2.755, 24.904], [6.914, 8.005, 24.909], [3.415, 0.316, 24.958], [2.123, 6.089, 20.106], [3.324, 8.976, 21.254], [5.205, 3.656, 19.208], [3.414, 4.128, 23.433], [-0.086, 9.377, 23.436], [5.204, 4.209, 15.476], [0.435, 5.625, 17.648], [-0.085, 2.754, 24.903], [6.913, 0.315, 24.963], [1.665, 2.717, 22.948], [6.885, 9.177, 21.356], [-0.087, 3.97, 21.337], [3.415, 5.565, 24.961], [1.624, 0.533, 19.749], [8.663, 7.967, 22.952], [5.166, -0.009, 23.144], [1.18, 8.925, 14.398], [3.356, 3.943, 17.249], [5.163, 5.242, 23.145], [8.836, 9.405, 19.292], [6.914, 9.378, 23.438], [1.625, 8.544, 18.836], [1.666, 6.712, 24.532], [5.158, 2.595, 20.907], [8.841, 4.202, 19.323], [4.99, 9.934, 20.582], [8.663, -0.009, 23.149], [1.653, 3.55, 19.358], [5.165, 1.463, 24.532], [7.558, 6.606, 20.033], [8.664, 1.463, 24.533], [5.164, 6.713, 24.534], [6.912, 5.566, 24.958], [4.212, 0.159, 18.894], [6.882, 4.982, 19.254], [5.812, 7.036, 16.4], [-0.085, 0.315, 24.959], [1.665, 1.464, 24.532], [10.252, 6.838, 20.55], [-0.026, 9.308, 21.179], [1.591, 7.928, 20.774], [6.913, 4.128, 23.433], [-0.115, 1.458, 21.071], [-0.085, 4.128, 23.433], [3.326, 1.012, 12.256], [6.964, 3.808, 21.192], [3.169, 6.51, 17.66], [8.518, 8.086, 20.807], [1.667, 5.242, 23.142], [0.222, 5.12, 19.608], [3.41, 8.006, 24.904], [8.663, 2.717, 22.95], [1.368, 7.341, 17.145], [5.71, 8.62, 18.983], [1.474, 3.415, 14.305], [2.852, 1.405, 16.76], [3.899, 8.91, 17.129], [3.666, 1.254, 21.191], [8.789, 1.48, 19.255], [8.74, 8.334, 15.829], [0.183, 0.292, 17.856], [8.235, 6.722, 15.219], [2.114, 1.971, 13.499], [4.833, 7.54, 17.782], [1.443, 0.613, 14.356], [6.832, 0.359, 18.1], [7.871, 4.215, 14.8], [6.63, 5.257, 15.445], [10.258, 4.861, 15.311], [7.416, 9.358, 16.292], [5.556, 1.944, 16.808], [7.124, 5.044, 17.233], [6.286, 1.068, 20.436], [5.902, 6.126, 13.831], [4.072, 2.636, 16.235], [9.696, 9.209, 14.57], [8.651, 1.502, 12.131], [10.14, 0.213, 19.537], [1.016, 7.041, 15.113], [5.062, 6.116, 19.097], [9.775, 8.025, 17.217]]}, "run_times": ["melt and quench of 2 cells with the learned potential PET-MAD, 64 runs (172 atoms): 2,326 to 5,954 s each on 4 vCPUs (AMD EPYC, Intel Xeon).", "r²SCAN relaxation, 128 runs (172 atoms): 147 to 1,812 s each on 16 vCPUs (AMD EPYC, Intel Xeon).", "HSE06 single point, 4 runs (172 atoms): 486 to 867 s each on 16 vCPUs (AMD EPYC, Intel Xeon)."]}